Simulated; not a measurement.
{"property": "adsorption energy", "adsorbate": "H2O", "adsorbate_name": "water", "adsorbate_formula": "H2O", "surface": "bare Pt(111)", "series": ["Adsorption of the hydrides of C, N, O and F on bare Pt(111), changing the element", "Adsorption of water and the alcohols, ROH, on bare Pt(111), changing the group R", "Adsorption of OHx on bare Pt(111), changing the number of H", "Adsorption of oxidants on bare Pt(111), changing the oxidant", "Adsorption of H2O on the close-packed faces of bare metals, changing the metal"], "definition": "The energy of the slab with one adsorbate, less those of the relaxed clean slab and the free adsorbate, so that a negative one means binding. It has no zero-point, thermal or spin–orbit term.", "method": "Plane-wave PAW DFT, with a dipole correction and Gaussian smearing of 0.2 eV, extrapolated to none. r²SCAN+rVV10 relaxed the slabs at a cutoff of 570 eV with a Γ-centred 3×3 mesh. rev-vdW-DF2, vdW-DF2 and RPBE each relaxed the lowest structure and its references again, with no search of its own (so a looser form may be lower in it) and with the slab scaled to its own lattice, at 510 eV (570 for vdW-DF2). The free adsorbate is in a box, at Γ with 0.01 eV of smearing. The DFT code's cutoffs are the middle of a smooth edge, and its single points have its search for lower electronic states. The slab's runs have no spin.", "slab": "The slab was cut from the bulk crystal, with 4 atomic layers. The lowest 2 are held at the bulk's places. Its cell has 64 Pt, and one adsorbate on one side, which is 0.94 per nm².", "search": "The learned potential PET-MAD with D3 and another learned potential proposed poses from 208 starts and 24 further moves. DFT took a few steps in 10 trials, and went on to relax 3. The search was for the whole molecule, and didn't look for its reactions, whose products may lie much lower. Starts were put in contact, so a barrier may lie between the gas and a structure here.", "known_errors": "Against 16 measured energies of NH₃ and small organic molecules on Cu, Ag, Au and Pt, r²SCAN+rVV10 failed our check. It missed them by 0.22 eV on average (31% of their mean), always binding too strongly, and changes between like cases by 0.22 eV (42%). The other methods' errors in the energies were 11% in rev-vdW-DF2, 34% in vdW-DF2 and 55% in RPBE (4 cases). Against the RPA on its own structures, on Cu, Ru, Mo and TiN, r²SCAN+rVV10 bound molecules more strongly by 0.42 eV on average (44%, in 38 cases), and atoms and radicals by 0.45 eV (12%, in 17). rev-vdW-DF2 did so by 21% and 13%. In 70 random cases, two searches that were at least as thorough as this one differed by over 0.05 eV in five (by up to 1.2 eV, or about 50%), and in a sixth only one of them found a minimum with the molecule whole. So a lower structure is missed in a few per cent or more. In 25 cases, 1.3 to 2 times the area moved the energy by 0.02 eV on average (1%), and 0.19 at most. On ten metallic faces two more held layers moved CO's and O's energies by 0.06 eV on average (2%), and by 0.13 at most.", "notes": ["The energies here count from the unsheared slab, with the crystal's own stacking."], "adsorption_energy_eV": {"r²SCAN+rVV10": -0.51, "rev-vdW-DF2": -0.39, "vdW-DF2": -0.28, "RPBE": -0.05}, "agreement": "The 4 functionals agree on the sign. They span 0.46 eV, or 90% of r²SCAN+rVV10's value.", "in_r²SCAN+rVV10": {"geometry": {"about": "A bond here is a distance within 0.4 Å of the sum of two covalent radii, or 0.3 Å with H.", "binding": "Its O is bonded to 1 Pt of the surface.", "bonds_to_the_surface": {"adsorbate O (which had bonds to 2 H) to surface Pt": {"ang": [2.32], "bond_index_ICOBI": [0.17]}}, "height_of_its_lowest_O_over_the_outermost_Pt_ang": 2.35, "its_most_changed_bonds_free_and_adsorbed_ang": {"O–H": [[0.96, 0.968], [0.96, 0.968]]}, "angles_free_and_adsorbed_deg": {"at its bonded O": [[104.4], [105.2]]}, "largest_move_in_the_slab_but_for_H_ang": {"Pt": 0.04}, "shortest_distance_to_its_periodic_images_ang": 9.67}, "parts_of_the_energy_eV": {"straining_the_slab": 0.02, "straining_the_adsorbate": 0.0, "joining_the_two_in_those_shapes": -0.53}, "rVV10's_term_within_the_whole_eV": -0.15, "bader_charges_e": {"net_on_the_adsorbate's_atoms": 0.1, "at_its_closest_bonds_before_and_after": {"adsorbate O (which had bonds to 2 H)": [-1.14, -1.11], "surface Pt": [-0.05, 0.09]}}, "dipole_of_the_free_adsorbate_debye": 1.84, "work_function_clean_and_covered_eV": [5.82, 5.29], "d_band_centre_of_the_clean_site_from_the_fermi_level_eV": {"Pt": -2.36}, "vibrations": {"about": "Harmonic and unscaled. The slab is fixed. Modes against the surface are rough, and those under 100 cm⁻¹ aren't listed.", "free_per_cm": [3914, 3808, 1639], "adsorbed_per_cm": [3773, 3674, 1598, 561, 548, 198], "change_of_zero_point_energy_on_adsorption_eV": 0.07}, "structure": {"about": "In Å, from the slab's nearest atom, with z along the outward normal.", "cell_ang": [[11.102, 0.0, 0.0], [-5.551, 9.615, 0.0], [0.0, 0.0, 24.0]], "adsorbate": ["O -0.04 0.12 2.32", "H 0.49 0.92 2.46", "H -0.96 0.40 2.46"], "nearest_atoms_of_the_slab": ["Pt 0.00 0.00 0.00", "Pt 1.39 2.43 -0.03", "Pt -2.80 0.01 -0.03", "Pt -1.40 2.43 -0.04", "Pt 2.79 0.01 -0.04", "Pt -1.40 -2.41 -0.04", "Pt 1.40 -2.41 -0.04", "Pt -4.17 2.42 -0.03", "Pt 0.00 4.82 -0.03", "Pt 4.16 2.42 -0.03"]}}, "as_the_other_functionals_relaxed_it": {"rev-vdW-DF2": {"lattice_longer_by_percent": 0.7, "bond_from_its_O_to_Pt_ang": 2.38}, "vdW-DF2": {"lattice_longer_by_percent": 4.9, "binding": "Its O is near enough to the surface's Pt for a long or partial bond.", "distance_from_its_O_to_Pt_ang": 2.59}, "RPBE": {"lattice_longer_by_percent": 1.7, "binding": "No atom of it is within bonding distance of the surface, and it has no ordinary hydrogen bond.", "distance_from_its_O_to_Pt_ang": 2.73}}, "orbital_levels_from_the_vacuum_eV": {"about": "An empty level within 1.2 eV of the vacuum is left out.", "r²SCAN+rVV10": {"free_adsorbate": {"highest_filled": -7.59}}}, "runs_below": "They are those on the slab with its adsorbate, and any that ran out of memory. The references' had like inputs, and are left out with their warnings. The first steps were stopped after six on purpose, which the DFT code can call a failure.", "run_times": ["relaxations with a learned potential, and not DFT (67 atoms): 14 s on one shared H100.", "search for poses with the learned potential PET-MAD-S 1.6.0 and D3 (67 atoms): 617 s on 16 vCPUs (AMD EPYC).", "r²SCAN+rVV10 first steps from several poses in the DFT code, 3 runs (67 atoms): 985 to 1,885 s each on 8 vCPUs (AMD EPYC, Intel Xeon).", "r²SCAN+rVV10 relaxation, 3 runs (67 atoms): 212 to 710 s each on 8 vCPUs (AMD EPYC).", "r²SCAN+rVV10 forces at displaced structures, for vibrations, in the DFT code (67 atoms): 2,815 s on 8 vCPUs (AMD EPYC).", "r²SCAN+rVV10 single point (67 atoms): 914 s on 8 vCPUs (AMD EPYC).", "rev-vdW-DF2 relaxation (67 atoms): 357 s on 8 vCPUs (AMD EPYC).", "rev-vdW-DF2 single point (67 atoms): 209 s on 8 vCPUs (AMD EPYC).", "vdW-DF2 relaxation (67 atoms): 376 s on 8 vCPUs (AMD EPYC).", "vdW-DF2 single point (67 atoms): 176 s on 8 vCPUs (AMD EPYC).", "RPBE relaxation (67 atoms): 500 s on 8 vCPUs (AMD EPYC).", "RPBE single point (67 atoms): 175 s on 8 vCPUs (AMD EPYC)."]}